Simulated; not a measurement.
{"formula": "Mn2Co4GaGe", "space_group": "R-3m", "property": "optical response and colour of a metal", "method": {"name": "r²SCAN", "program": "dft", "known_error": "In our tests on 21 metals, its reflectance near 633 nm missed the measured one by 4 percentage points in the median, but by 19 to 28 in copper, TiN and AuAl₂, and in an earlier test by 38 in VN."}, "notes": ["The spectrum is that of independent particles, without local fields or spin–orbit coupling. The free electrons' damping isn't calculated, but taken as 0.1 eV. The transitions between bands are smeared by 0.1 eV, and their lifetimes, which would smooth peaks and dips, are left out.", "A reflectance is a flat surface's at normal incidence, and the colour is that of its mirror reflection in daylight. They and ε are means over polarisations. The film is free-standing and has that mean ε, and the sunlight is AM1.5G. The sphere is far smaller than the wavelength, and a value for a range is a mean over photon energy.", "These are the figures of the magnetic order that is given, and can change much with that order. The plasma energy and colour can be far off if the moments are false.", "The lowest plasmon is taken as the first energy at which ε₁ rises through zero with an ε₂ under 2, or under 5 if that zero is sharp. The strongest peak of energy loss can lie far higher. Over 8 eV ε₁ often grazes zero, so the plasmon can be many eV wide, and another zero could have counted. Its energy hasn't been tested against measurement.", "The remaining notes are on the crystal's structure and ground state.", "r²SCAN can give a metal moments that are too large, or that the real one lacks, and can choose the wrong order."], "structure": {"cell": {"a": 4.016, "c": 19.672}, "sites": [["Mn", "6c", 0, 0, 0.2513], ["Co", "6c", 0, 0, 0.1261], ["Co", "6c", 0, 0, 0.3762], ["Ga", "3a", 0, 0, 0], ["Ge", "3b", 0, 0, 0.5]], "relaxed_in": "r²SCAN", "starting_structure": "a calculated one from the Materials Project"}, "values": {"unscreened_plasma_energy_of_free_electrons_eV": 3.8, "polarisation_of_plasmon_and_onset": "none, as they are those of the mean ε", "lowest_plasmon_eV": 17.03, "interband_onset_eV": null, "reflectance_percent": {"450 nm": 54, "550 nm": 48, "633 nm": 43, "650 nm": 43}, "permittivity_at_633_nm": {"ε1": 13, "ε2": 14}, "interband_ε2": {"0.5 eV": 58, "0.75 eV": 22, "1 eV": 15, "1.25 eV": 13, "1.5 eV": 13, "2 eV": 14, "3 eV": 29, "5 eV": 7.6}, "colour_CIELAB": {"L*": 74, "a*": -2, "b*": -7, "C*": 7}, "sunlight_absorbed_by_an_opaque_piece_percent": 49, "daylight_through_a_10_nm_film_percent": 23, "width_of_hyperbolic_range_eV": 0.0, "absorption_of_a_small_sphere_in_water_um2_per_um3": {"400 to 700 nm": 7.8, "700 to 1350 nm": 7.1}, "mean_interband_ε2_from_800_to_2500_nm": 20}, "ground_state": {"method": "r²SCAN", "program": "dft", "energy_above_hull_meV_per_atom": 0, "magnetic_order": "ferromagnetic"}, "notes_on_the_results": {"notes": ["The mean ε₁ first rises through zero at 1.14 eV, but with an ε₂ of 14 that is too damped to count as a plasmon. The lowest zero that is sharp, or has little loss, is the plasmon at 17.03 eV.", "Up to 8 eV, the mean ε₂ of the transitions between bands has a local peak of 31 at 3.1 eV. It is already over 1 at 0.3 eV, the lowest energy that is looked at, so no onset is given. A clear window, in which it stays under 1 just above the plasmon, is looked for only where the plasmon lies under 5 eV.", "Between 0.5 and 5 eV, a small sphere of it in water absorbs with its most prominent peak at 1.13 eV, where its cross-section for each volume is 8.1 μm² per μm³ and ε is −0.11 + 14i for the polarisation that absorbs most. By 5 eV that cross-section has risen further, to 60. The sphere's plasmon needs ε₁ near −3.5 and a small ε₂.", "From 6.24 eV to 6.46 eV, ε₁ is negative for one polarisation and positive for another, and that is the widest of several such stretches. But to count as hyperbolic it has to be larger in size than ε₂ in both, and no such range is 0.05 eV wide. Within that stretch it comes nearest at 6.36 eV, where ε is −0.10 + 6.8i across c and 0.63 + 7.1i along c."]}, "run_times": {"this_property": ["r²SCAN single point with independent-particle optics (8 atoms, 864 k-points, 131 bands, k·p interpolation between the k-points, spin-polarised): 4.2 min on 4 vCPUs (AMD EPYC)."]}}